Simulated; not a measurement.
{"series": "A free film of monoclinic (P2₁/c) HfO2 with (-111) faces, 5 layers of cations thick, at its crystal's own lattice, with n × (O replaced by 2 F) on each face of the cell", "what_changes": "the number n", "about": "These values are gathered from the members' own records, and the series may have further members that aren't given here. A pair of members is compared in the methods that have both. The methods disagree on it if two put it in opposite orders, each by more than any stated margin, and it's otherwise too close to tell if one is within that margin. Signs are counted likewise. A percentage is null where the mean size is within the margin. Agreement between methods doesn't show that they're right.", "quantities": [{"quantity": "the mean surface energy of its two faces, against free HF and H2O at 0 K, in J/m²", "methods_and_checks": ["Single points, in VASP unless another code is named, on r²SCAN+rVV10 structures that the learned potential PET-MAD searched, at 0 K with static nuclei. One-shot HSE06 is HSE06's energy and levels on r²SCAN+rVV10's orbitals, without self-consistency. It hasn't been checked against measurements. A search with twice the effort, from another seed, found a lower form, by over 0.02 J/m², in 3 of 34 films with an ending or moved ions that keep their phase. The largest gain was 0.09 J/m², or 8% of their mean surface energy. The records give the forms so found, but a film with no such start may have missed as much."], "members": [{"member": "n = 1", "r²SCAN+rVV10": 0.545, "r²SCAN": 0.347, "PBEsol": 0.35, "LDA": 0.453, "one-shot HSE06": 0.316}, {"member": "n = 2", "r²SCAN+rVV10": -0.102, "r²SCAN": -0.274, "PBEsol": -0.179, "LDA": -0.194, "one-shot HSE06": -0.227}, {"member": "n = 4", "note": "It lies on another cut of the crystal than the one that breaks the fewest bonds, on which it ended higher or left its phase. Its cut leaves part of a rumpled layer on each face, so each of its layers here joins parts of two. Like films may lie on either cut, and a difference between them can be mainly due to that. The bare film that its change counts from lies on another cut of the crystal, so that change includes rearranging the film from one cut to the other. Its cut leaves two unlike faces.", "r²SCAN+rVV10": -1.055, "r²SCAN": -1.214, "PBEsol": -0.984, "LDA": -1.113, "one-shot HSE06": -1.041}], "agreement": {"margin": 0.02, "all methods": {"on_each_member's_sign": {"agree": 3, "disagree": 0}, "on_each_pair's_order": {"agree": 3, "disagree": 0}}, "r²SCAN against r²SCAN+rVV10": {"on_each_member's_sign": {"agree": 3, "disagree": 0}, "on_each_pair's_order": {"agree": 3, "disagree": 0}, "mean_difference": -0.176, "mean_absolute_difference_as_percent_of_the_mean_size": 31.1, "mean_absolute_difference_in_changes_between_members_as_percent_of_their_mean_size": 2.4}, "PBEsol against r²SCAN+rVV10": {"on_each_member's_sign": {"agree": 3, "disagree": 0}, "on_each_pair's_order": {"agree": 3, "disagree": 0}, "mean_difference": -0.067, "mean_absolute_difference_as_percent_of_the_mean_size": 20.2, "mean_absolute_difference_in_changes_between_members_as_percent_of_their_mean_size": 16.6}, "LDA against r²SCAN+rVV10": {"on_each_member's_sign": {"agree": 3, "disagree": 0}, "on_each_pair's_order": {"agree": 3, "disagree": 0}, "mean_difference": -0.0807, "mean_absolute_difference_as_percent_of_the_mean_size": 14.2, "mean_absolute_difference_in_changes_between_members_as_percent_of_their_mean_size": 2.1}, "one-shot HSE06 against r²SCAN+rVV10": {"on_each_member's_sign": {"agree": 3, "disagree": 0}, "on_each_pair's_order": {"agree": 3, "disagree": 0}, "mean_difference": -0.113, "mean_absolute_difference_as_percent_of_the_mean_size": 21.6, "mean_absolute_difference_in_changes_between_members_as_percent_of_their_mean_size": 15.2}}}, {"quantity": "the film's energy over the compound's usual crystal, against free HF and H2O at 0 K, in meV per cation", "methods_and_checks": ["Single points, in VASP unless another code is named, on r²SCAN+rVV10 structures that the learned potential PET-MAD searched, at 0 K with static nuclei. One-shot HSE06 is HSE06's energy and levels on r²SCAN+rVV10's orbitals, without self-consistency. It hasn't been checked against measurements. A search with twice the effort, from another seed, found a lower form, by over 0.02 J/m², in 3 of 34 films with an ending or moved ions that keep their phase. The largest gain was 0.09 J/m², or 8% of their mean surface energy. The records give the forms so found, but a film with no such start may have missed as much."], "members": [{"member": "n = 1", "r²SCAN+rVV10": 148.2, "r²SCAN": 94.3, "PBEsol": 95.2, "LDA": 123.2, "one-shot HSE06": 85.8}, {"member": "n = 2", "r²SCAN+rVV10": -27.8, "r²SCAN": -74.4, "PBEsol": -48.6, "LDA": -52.8, "one-shot HSE06": -61.6}, {"member": "n = 4", "note": "It lies on another cut of the crystal than the one that breaks the fewest bonds, on which it ended higher or left its phase. Its cut leaves part of a rumpled layer on each face, so each of its layers here joins parts of two. Like films may lie on either cut, and a difference between them can be mainly due to that. The bare film that its change counts from lies on another cut of the crystal, so that change includes rearranging the film from one cut to the other. Its cut leaves two unlike faces.", "r²SCAN+rVV10": -286.8, "r²SCAN": -330.1, "PBEsol": -267.7, "LDA": -302.6, "one-shot HSE06": -283.1}], "agreement": {"margin": 3.0, "all methods": {"on_each_member's_sign": {"agree": 3, "disagree": 0}, "on_each_pair's_order": {"agree": 3, "disagree": 0}}, "r²SCAN against r²SCAN+rVV10": {"on_each_member's_sign": {"agree": 3, "disagree": 0}, "on_each_pair's_order": {"agree": 3, "disagree": 0}, "mean_difference": -47.9, "mean_absolute_difference_as_percent_of_the_mean_size": 31.1, "mean_absolute_difference_in_changes_between_members_as_percent_of_their_mean_size": 2.4}, "PBEsol against r²SCAN+rVV10": {"on_each_member's_sign": {"agree": 3, "disagree": 0}, "on_each_pair's_order": {"agree": 3, "disagree": 0}, "mean_difference": -18.2, "mean_absolute_difference_as_percent_of_the_mean_size": 20.1, "mean_absolute_difference_in_changes_between_members_as_percent_of_their_mean_size": 16.6}, "LDA against r²SCAN+rVV10": {"on_each_member's_sign": {"agree": 3, "disagree": 0}, "on_each_pair's_order": {"agree": 3, "disagree": 0}, "mean_difference": -21.9, "mean_absolute_difference_as_percent_of_the_mean_size": 14.2, "mean_absolute_difference_in_changes_between_members_as_percent_of_their_mean_size": 2.1}, "one-shot HSE06 against r²SCAN+rVV10": {"on_each_member's_sign": {"agree": 3, "disagree": 0}, "on_each_pair's_order": {"agree": 3, "disagree": 0}, "mean_difference": -30.8, "mean_absolute_difference_as_percent_of_the_mean_size": 21.6, "mean_absolute_difference_in_changes_between_members_as_percent_of_their_mean_size": 15.2}}}, {"quantity": "the film's gap, in eV", "methods_and_checks": ["Single points, in VASP unless another code is named, on r²SCAN+rVV10 structures that the learned potential PET-MAD searched, at 0 K with static nuclei. One-shot HSE06 is HSE06's energy and levels on r²SCAN+rVV10's orbitals, without self-consistency. The crystals' ionisation energies in HSE06, one-shot or self-consistent, against 9 from photoemission on oxides and GaN: 7% off on average (our mark is 10%), and 3 are too large in size; the changes between them are 71% off (mark 50%), and 24 of 27 go the right way. This missed our marks. A search with twice the effort, from another seed, found a lower form, by over 0.02 J/m², in 3 of 34 films with an ending or moved ions that keep their phase. The largest gain was 0.09 J/m², or 8% of their mean surface energy. The records give the forms so found, but a film with no such start may have missed as much. One-shot gaps are wider than self-consistent ones by 10% in TiO2, 32% in CeO2, and within 5% of them in our other compounds that had both."], "members": [{"member": "n = 1", "r²SCAN+rVV10": 4.7, "one-shot HSE06": 5.9}, {"member": "n = 2", "r²SCAN+rVV10": 4.69, "one-shot HSE06": 5.89}, {"member": "n = 4", "note": "It lies on another cut of the crystal than the one that breaks the fewest bonds, on which it ended higher or left its phase. Its cut leaves part of a rumpled layer on each face, so each of its layers here joins parts of two. Like films may lie on either cut, and a difference between them can be mainly due to that. The bare film that its change counts from lies on another cut of the crystal, so that change includes rearranging the film from one cut to the other. Its cut leaves two unlike faces.", "r²SCAN+rVV10": 4.74, "one-shot HSE06": 5.95}], "agreement": {"margin": 0.05, "one-shot HSE06 against r²SCAN+rVV10": {"on_each_member's_sign": {"agree": 3, "disagree": 0}, "on_each_pair's_order": {"agree": 0, "disagree": 0, "too_close_to_tell": 3}, "mean_difference": 1.2, "mean_absolute_difference_as_percent_of_the_mean_size": 25.5, "mean_absolute_difference_in_changes_between_members_as_percent_of_their_mean_size": null}}}, {"quantity": "the crystal's ionisation energy through the film's faces, as their mean, in eV", "methods_and_checks": ["Single points, in VASP unless another code is named, on r²SCAN+rVV10 structures that the learned potential PET-MAD searched, at 0 K with static nuclei. One-shot HSE06 is HSE06's energy and levels on r²SCAN+rVV10's orbitals, without self-consistency. The crystals' ionisation energies in HSE06, one-shot or self-consistent, against 9 from photoemission on oxides and GaN: 7% off on average (our mark is 10%), and 3 are too large in size; the changes between them are 71% off (mark 50%), and 24 of 27 go the right way. This missed our marks. A search with twice the effort, from another seed, found a lower form, by over 0.02 J/m², in 3 of 34 films with an ending or moved ions that keep their phase. The largest gain was 0.09 J/m², or 8% of their mean surface energy. The records give the forms so found, but a film with no such start may have missed as much. One-shot gaps are wider than self-consistent ones by 10% in TiO2, 32% in CeO2, and within 5% of them in our other compounds that had both."], "members": [{"member": "n = 1", "r²SCAN+rVV10": 7.4, "one-shot HSE06": 8.13}, {"member": "n = 2", "r²SCAN+rVV10": 8.31, "one-shot HSE06": 9.05}, {"member": "n = 4", "note": "It lies on another cut of the crystal than the one that breaks the fewest bonds, on which it ended higher or left its phase. Its cut leaves part of a rumpled layer on each face, so each of its layers here joins parts of two. Like films may lie on either cut, and a difference between them can be mainly due to that. The bare film that its change counts from lies on another cut of the crystal, so that change includes rearranging the film from one cut to the other. Its cut leaves two unlike faces.", "r²SCAN+rVV10": 10.02, "one-shot HSE06": 10.75}], "agreement": {"margin": 0.05, "one-shot HSE06 against r²SCAN+rVV10": {"on_each_member's_sign": {"agree": 3, "disagree": 0}, "on_each_pair's_order": {"agree": 3, "disagree": 0}, "mean_difference": 0.733, "mean_absolute_difference_as_percent_of_the_mean_size": 8.6, "mean_absolute_difference_in_changes_between_members_as_percent_of_their_mean_size": 0.4}}}, {"quantity": "the energy of the change from the bare film, against free HF and H2O at 0 K, in eV for each (O replaced by 2 F)", "methods_and_checks": ["Single points, in VASP unless another code is named, on r²SCAN+rVV10 structures that the learned potential PET-MAD searched, at 0 K with static nuclei. One-shot HSE06 is HSE06's energy and levels on r²SCAN+rVV10's orbitals, without self-consistency. It hasn't been checked against measurements. A search with twice the effort, from another seed, found a lower form, by over 0.02 J/m², in 3 of 34 films with an ending or moved ions that keep their phase. The largest gain was 0.09 J/m², or 8% of their mean surface energy. The records give the forms so found, but a film with no such start may have missed as much."], "members": [{"member": "n = 1", "r²SCAN+rVV10": -2.609, "r²SCAN": -2.49, "PBEsol": -2.252, "LDA": -2.565, "one-shot HSE06": -2.214}, {"member": "n = 2", "r²SCAN+rVV10": -2.185, "r²SCAN": -2.088, "PBEsol": -1.845, "LDA": -2.162, "one-shot HSE06": -1.845}, {"member": "n = 4", "note": "It lies on another cut of the crystal than the one that breaks the fewest bonds, on which it ended higher or left its phase. Its cut leaves part of a rumpled layer on each face, so each of its layers here joins parts of two. Like films may lie on either cut, and a difference between them can be mainly due to that. The bare film that its change counts from lies on another cut of the crystal, so that change includes rearranging the film from one cut to the other. Its cut leaves two unlike faces.", "r²SCAN+rVV10": -1.74, "r²SCAN": -1.684, "PBEsol": -1.47, "LDA": -1.706, "one-shot HSE06": -1.476}], "agreement": {"margin": 0.03, "all methods": {"on_each_member's_sign": {"agree": 3, "disagree": 0}, "on_each_pair's_order": {"agree": 3, "disagree": 0}}, "r²SCAN against r²SCAN+rVV10": {"on_each_member's_sign": {"agree": 3, "disagree": 0}, "on_each_pair's_order": {"agree": 3, "disagree": 0}, "mean_difference": 0.0907, "mean_absolute_difference_as_percent_of_the_mean_size": 4.2, "mean_absolute_difference_in_changes_between_members_as_percent_of_their_mean_size": 7.2}, "PBEsol against r²SCAN+rVV10": {"on_each_member's_sign": {"agree": 3, "disagree": 0}, "on_each_pair's_order": {"agree": 3, "disagree": 0}, "mean_difference": 0.322, "mean_absolute_difference_as_percent_of_the_mean_size": 14.8, "mean_absolute_difference_in_changes_between_members_as_percent_of_their_mean_size": 10.0}, "LDA against r²SCAN+rVV10": {"on_each_member's_sign": {"agree": 3, "disagree": 0}, "on_each_pair's_order": {"agree": 3, "disagree": 0}, "mean_difference": 0.0337, "mean_absolute_difference_as_percent_of_the_mean_size": 1.5, "mean_absolute_difference_in_changes_between_members_as_percent_of_their_mean_size": 2.4}, "one-shot HSE06 against r²SCAN+rVV10": {"on_each_member's_sign": {"agree": 3, "disagree": 0}, "on_each_pair's_order": {"agree": 3, "disagree": 0}, "mean_difference": 0.333, "mean_absolute_difference_as_percent_of_the_mean_size": 15.3, "mean_absolute_difference_in_changes_between_members_as_percent_of_their_mean_size": 15.1}}}, {"quantity": "the mean surface stress, in N/m", "methods_and_checks": ["Single points, in VASP unless another code is named, on r²SCAN+rVV10 structures that the learned potential PET-MAD searched, at 0 K with static nuclei. One-shot HSE06 is HSE06's energy and levels on r²SCAN+rVV10's orbitals, without self-consistency. It hasn't been checked against measurements. A search with twice the effort, from another seed, found a lower form, by over 0.02 J/m², in 3 of 34 films with an ending or moved ions that keep their phase. The largest gain was 0.09 J/m², or 8% of their mean surface energy. The records give the forms so found, but a film with no such start may have missed as much."], "members": [{"member": "n = 1", "r²SCAN+rVV10": 3.27}, {"member": "n = 2", "r²SCAN+rVV10": 0.92}, {"member": "n = 4", "note": "It lies on another cut of the crystal than the one that breaks the fewest bonds, on which it ended higher or left its phase. Its cut leaves part of a rumpled layer on each face, so each of its layers here joins parts of two. Like films may lie on either cut, and a difference between them can be mainly due to that. The bare film that its change counts from lies on another cut of the crystal, so that change includes rearranging the film from one cut to the other. Its cut leaves two unlike faces.", "r²SCAN+rVV10": 0.05}]}]}